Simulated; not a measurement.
{"formula": "MgS", "space_group": "F-43m", "property": "point defect", "of": {"defect": "Cl on S's site"}, "method": {"name": "r²SCAN supercell at one k-point, searched from several starting structures in PBEsol, corrected for its size, and set against HSE06's band edges", "program": "VASP 6.6.1, with our DFT code for the band edges and the permittivity, and pydefect 0.10.1 for the correction", "known_error": "Twenty donors' levels were 0.15 eV from measured ones on average, but the seven deeper than 0.1 eV were 0.4 off and the worst 1.4; formation energies were 0.5 eV off for Schottky and Frenkel pairs, nearly all in halides, and a like calculation of neutral oxygen vacancies was 0.8 eV off."}, "notes": ["Charges from +1 to −1 were calculated, in a supercell of 54 atoms whose images lie 12.0 Å apart. There, at one mean-value k-point, away from Γ, VASP relaxed ten defect structures with PBEsol, and then, with r²SCAN, the best at each charge that the defect held. A relaxation stops, often at its first step in the second functional, once it is predicted to gain under 4 meV more in the first or 8 meV in the second, and that gain is counted. One that runs out of steps may have up to 50 meV left. The size correction (after Kumagai and Oba) uses a static permittivity of 6.2.", "Aligned by the mean electrostatic potential, HSE06's valence-band top lies 0.44 eV below r²SCAN's, and its conduction-band bottom 0.04 eV below r²SCAN's, whose gap is 4.13 eV with the supercell's settings. Unless it is said below, a deep level stays put while those edges move, so its depth changes by that edge's shift.", "The remaining notes are on the crystal's structure and ground state.", "The gap in r²SCAN is typically 20 to 30% too narrow, by our tests."], "caution": "Some of these results are doubtful; see the notes after them.", "values": {"host_band_gap_eV": 4.53, "stable_charges": [1, 0], "further_charges_may_be_stable": true, "transition_levels": [{"charges": "+1/0", "above_valence_band_eV": null, "below_conduction_band_eV": null}], "formation_energy_with_fermi_level_at_valence_band_top_eV": {"+1": -2.56, "0": null, "-1": 6.84}, "formation_energy_with_fermi_level_in_mid_gap_eV": -0.3, "growth_for_these_energies": {"favours_the_defect": "most", "chemical_potentials_from_elements_at_0_K_eV": {"Cl": -3.27, "S": -3.29}, "in_equilibrium_with": ["elemental Mg", "solid Mg₂SCl₂ from Alexandria"]}}, "structure": {"cell": {"a": 5.663}, "sites": [["Mg", "4a", 0, 0, 0], ["S", "4c", 0.25, 0.25, 0.25]], "relaxed_in": "r²SCAN", "starting_structure": "a calculated one from the Open Quantum Materials Database"}, "ground_state": {"method": "r²SCAN", "program": "our DFT code", "energy_above_hull_meV_per_atom": 31, "magnetic_order": "none"}, "notes_on_the_results": {"notes": ["The level (+1/0) isn't settled: at a charge of 0, the search for a trapped electron found only one that has at most a quarter of its orbital on any one atom, and whose depth this method can't give. It isn't known whether the defect can turn negative.", "At a charge of +1, it has 4 Mg at 2.61 to 2.65 Å, where S had 4 Mg at 2.45 Å.", "At a charge of −1 it or the atoms near it can rearrange, but the best such structure that was found misses being stable by 0.45 eV where it comes nearest: it has 4 Mg at 2.39 to 2.83 Å, where S had 4 Mg at 2.45 Å, and lies 0.6 Å off the site.", "These further numbers aren't settled. A state at a charge of 0 isn't counted, since a carrier might trap itself more deeply. If it is counted, then by r²SCAN's own states, at +1, 0 and −1, (+1/0) lies 0.20 eV inside the conduction band. A carrier in a wide orbital is counted from its band edge there, and moves with it from r²SCAN to HSE06. The energy of an electron in a wide orbital depends on the cell. At its one k-point, the perfect crystal's lowest empty level lies 0.68 eV above the conduction-band bottom. At a charge of 0 the search for a trapped electron found one that is bound by 0.21 eV, but only 16% of it lies on its leading atom. The distortion that traps the electron costs 0.51 eV, so that its light would peak at 3.81 eV.", "These numbers aren't settled, and are only for information. With the Fermi level at the valence-band top, the formation energy came out at 1.86 eV or less at a charge of 0. A bound isn't a run's energy, but that of the next charge with a weakly bound carrier added.", "Cl₂ is taken as no richer than at 1000 K and 1 bar, and all else is at 0 K. With the Fermi level less than 2.56 eV above the valence-band top its energy is below zero, so it would form until it had pushed the Fermi level back.", "Only the nearest neighbours are listed, so longer bonds may be left out. HSE06 often makes so wide a gap too narrow, by a few tenths of an eV or, in the widest, by over 2 eV, so levels may lie further from one edge or both than is given, and one just inside the true gap may be missed. The edges' error also passes into the formation energies of charged states, and of those with a shallow or localised carrier.", "The remaining notes are on the crystal's structure and ground state.", "The crystal lies 31 meV per atom above another structure of this formula, a measured one (COD 9008672) in space group Fm-3m."]}, "run_times": {"this_property": ["Our DFT code, r²SCAN single point (2 atoms, 6×6×6 k-mesh): 3 s on 4 vCPUs (Intel Xeon Platinum 8488C).", "Our DFT code, HSE06 single point with band energies (2 atoms, 5×5×5 k-mesh, bands at 2 k-points): 6 s on 16 vCPUs (AMD EPYC).", "Our DFT code, r²SCAN single point with band energies (2 atoms, 7×7×7 k-mesh, bands at 4 k-points): 3 s on 4 vCPUs (AMD EPYC 9R45).", "Our DFT code, r²SCAN DFPT Γ-point phonons, permittivity and Born charges with their ground state (2 atoms, 6×6×6 k-mesh, further k-points of its own for the field's response): 6 s on 4 vCPUs (Intel Xeon 6975P-C).", "pydefect, finite-size charge corrections, 12 runs: 2 s each on 4 vCPUs (AMD EPYC), summing to 24 s.", "Its runs, timed or not, include those on the perfect crystal, and any on an element, but not those behind its hull of competing phases."]}}